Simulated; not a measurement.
{"reaction": "ZnI2 + H2S → ZnI(SH) + HI", "what": "Exchange of I in zinc diiodide with H2S, in the gas", "ligands": {"SH": "sulfanyl"}, "about": "Each species is calculated as one uncharged molecule in vacuum, in its lowest form found, whatever its form in a real solid, liquid or vapour. Molecules are chosen to fill series, and some have never been made.", "series": ["Exchange of X in ZnX2 with H2S, in the gas", "Exchange of I in ZnI2 with a co-reactant, in the gas"], "method": {"program": "The DFT code, in Gaussian basis sets, with all electrons and scalar relativity (X2C).", "structures": "Shapes, conformers and spins were searched with the learned potential OrbMol-v2. The lowest few of each spin were then relaxed in PBE0-D3(BJ), which also gave the harmonic vibrations. That used x2c-TZVPPall on C and H, and the energies' basis on other atoms.", "energies": "Single points on those structures, each with a search for lower electronic states, in x2c-TZVPPall (quadruple zeta from K on) with added diffuse functions, and with no counterpoise correction. Open shells are unrestricted, and so is a singlet where that lowers it. Each species has the spin that is lowest in ωB97M-V, which is the main method. ωB97M(2) is a double hybrid.", "CCSD(T)": "On restricted Hartree–Fock orbitals, in x2c-TZVPPall, plus MP2's change on going to x2c-QZVPPall with added diffuse functions. Hf to Hg instead have cc-pwCVTZ-PP and cc-pwCVQZ-PP, with core potentials. The valence is correlated, with any shells just under it, and the rest is frozen. It isn't extrapolated to a complete basis.", "thermal_terms": "An ideal gas at 1 bar, of rigid rotors with PBE0-D3(BJ)'s unscaled harmonic vibrations. The entropy of modes under about 100 cm⁻¹ is damped by Grimme's formula. Only one conformer counts, so entropies and free energies of floppy molecules are rough. All the methods share these terms, and the spin–orbit shift.", "charges_and_bond_orders": "Intrinsic charges and spin populations come from the DFT code's own form of intrinsic atomic orbitals, and bond orders are Wiberg–Mayer indices in similar orbitals.", "spin_orbit_coupling": "Its shift is that of self-consistent two-component PBE0, in a triple-zeta basis with spin–orbit core potentials on heavy atoms. A light degenerate radical has its first-order lowering instead, and a free F, Cl or Br atom has its hydride's shift plus that lowering (an atom's from the DFT code's built-in PBE atom)."}, "check_against_measurements": "This reaction counts as unchecked, as the check had too few cases like it. On 30 measured exchange enthalpies (nearly all the mean, per ligand, of replacing all of a centre's halides, methyls or hydrides with HF or water), ωB97M-V is off by a mean of 5 kJ/mol (11%), and passes the marks that were set beforehand.", "check_of_the_search": "Of 139 random reactions that were searched again, with 2.5 times the effort and other random starts, 0 of 263 species and 2 of 32 saddles came out over 4 kJ/mol lower. The largest fall in a barrier was 41 kJ/mol (13%). The reaction enthalpies moved by a mean of 0.1 kJ/mol (0.04%). That leaves out 1 whose repeat hadn't ended.", "products_less_reactants": {"enthalpy_at_298_K_kJ_per_mol": {"ωB97M-V": 55.3, "PBE0-D3(BJ)": 55.6, "r²SCAN-D4": 53.0, "ωB97M(2)": 59.2, "CCSD(T)": 53.7}, "agreement": "The 5 values agree on its sign. They span 6 kJ/mol, or 11% of ωB97M-V's.", "its_parts_kJ_per_mol": {"ωB97M-V electronic energy": 59.9, "spin–orbit shift": 0.4, "PBE0-D3(BJ) zero-point energy": -4.7, "heating to 298 K": -0.4}, "PBE0-D3(BJ)_entropy_at_298_K_J_per_mol_K": 13, "ωB97M-V_Gibbs_energy_at_1_bar_kJ_per_mol": {"298 K": 51, "500 K": 48, "700 K": 44}, "D3(BJ)_dispersion's_part_of_PBE0's_value_kJ_per_mol": 0.2}, "barrier": {"path": "One step, in the reactant's spin, in which one molecule of the co-reactant binds to the centre, and passes a hydrogen to the leaving ligand's donor atom. No other mechanism was searched, and one may be faster. Any complex of the two reactants isn't calculated here. Where a Lewis acid meets a base such as NH3 or H2O, the barrier from their complex can be higher by 100 kJ/mol or more.", "search": "It's the lowest found in 16 tries with the learned potential OrbMol-v2, refined in PBE0-D3(BJ). It was followed downhill to both sides in PBE0-D3(BJ) too.", "check_against_measurements": "This kind of step is unchecked, as the check had no such case. A check on 9 measured activation energies (of β-hydride elimination from alkyls of B, Al and Ga, and of the decay of SiH4, Si2H6 and GeH4) missed its marks, as only 5 gave a saddle in PBE0. With ωB97M-V added for such saddles, 9 of the same cases give one, and ωB97M-V is off by a mean of 10 kJ/mol (6.3%), and most on Si2H6, whose saddle lies under its products. Its changes between like molecules are 83% off, and too few are clear for a verdict.", "from_the_separate_reactants_to_the_saddle_without_tunnelling": {"enthalpy_at_298_K_kJ_per_mol": {"ωB97M-V": 57.9, "PBE0-D3(BJ)": 39.7, "r²SCAN-D4": 36.4, "ωB97M(2)": 61.3, "CCSD(T)": 53.2}, "agreement": "The 5 values agree on its sign. They span 25 kJ/mol, or 43% of ωB97M-V's.", "its_parts_kJ_per_mol": {"ωB97M-V electronic energy": 64.5, "spin–orbit shift": 0.5, "PBE0-D3(BJ) zero-point energy": -3.1, "heating to 298 K": -4.1}, "PBE0-D3(BJ)_entropy_at_298_K_J_per_mol_K": -121, "ωB97M-V_Gibbs_energy_at_1_bar_kJ_per_mol": {"298 K": 94, "500 K": 119, "700 K": 143}, "D3(BJ)_dispersion's_part_of_PBE0's_value_kJ_per_mol": -11.0}, "saddle_in_PBE0-D3(BJ)": {"imaginary_wavenumber_cm⁻¹": 118, "breaking": [{"bond": "S–H", "length_Å": 2.006, "order": 0.24}, {"bond": "Zn–I", "length_Å": 2.962, "order": 0.13}], "forming": [{"bond": "I–H", "length_Å": 1.724, "order": 0.74}, {"bond": "Zn–S", "length_Å": 2.231, "order": 0.45}], "moving_hydrogen's_intrinsic_charge_e": 0.08, "centre's_intrinsic_charge_e": 1.2, "atoms_Å": "Zn 0.000 0.000 0.000; I 2.241 -1.541 1.172; I -2.016 -1.257 -0.419; S 1.364 1.763 0.087; H 2.303 0.141 0.803; H 1.837 1.537 -1.152"}}, "rates": {"method": "Transition-state theory for this one path, with no tunnelling or recrossing, for a free precursor molecule in 100 Pa of the co-reactant. It's capped where the step or its reverse would outrun the collisions of hard spheres 5 Å across. Where the two bind by over about 90 kJ/mol, most of the precursor can be held as their complex, and reacts more slowly than this. It's the forward rate alone, in the high-pressure limit, so a small molecule at a reactor's pressure can be far slower, and a surface far faster. The rates aren't checked against measurements, and an error of 10 kJ/mol changes one 8-fold at 300 °C. The methods share their entropies, whose error can be tenfold too, and isn't in the spread.", "200 °C": {"log10_of_the_rate_per_s": {"ωB97M-V": -2.8, "PBE0-D3(BJ)": -0.8, "r²SCAN-D4": -0.4, "ωB97M(2)": -3.2, "CCSD(T)": -2.3}, "spread_across_methods_in_powers_of_ten": 2.8, "in_ωB97M-V": {"set_by": "the saddle", "ΔH_kJ_per_mol": 58, "log10_of_the_prefactor_of_exp(−ΔH/RT)_per_s": 3.7}}, "300 °C": {"log10_of_the_rate_per_s": {"ωB97M-V": -1.6, "PBE0-D3(BJ)": 0.1, "r²SCAN-D4": 0.4, "ωB97M(2)": -1.9, "CCSD(T)": -1.2}, "spread_across_methods_in_powers_of_ten": 2.3, "in_ωB97M-V": {"set_by": "the saddle", "ΔH_kJ_per_mol": 59, "log10_of_the_prefactor_of_exp(−ΔH/RT)_per_s": 3.8}}, "400 °C": {"log10_of_the_rate_per_s": {"ωB97M-V": -0.7, "PBE0-D3(BJ)": 0.7, "r²SCAN-D4": 0.9, "ωB97M(2)": -1.0, "CCSD(T)": -0.4}, "spread_across_methods_in_powers_of_ten": 1.9, "in_ωB97M-V": {"set_by": "the saddle", "ΔH_kJ_per_mol": 60, "log10_of_the_prefactor_of_exp(−ΔH/RT)_per_s": 3.9}}}, "species": [{"species": "ZnI2", "name": "zinc diiodide", "formula": "I2Zn", "spin": "singlet", "starts_relaxed": {"by the learned potential": 8, "by DFT, until clearly higher": 3}, "in_PBE0-D3(BJ)": {"bonds_to_the_centre": [{"ligand": "I", "count": 2, "distances_Å": {"Zn–I": 2.396}, "bond_order": 0.58, "relaxed_force_constant_N_per_m": 184, "ligand's_intrinsic_charge_e": -0.58}], "angles_degrees": {"I–Zn–I": [180]}, "centre's_charge_e": {"intrinsic": 1.16, "Bader": 0.79}, "dipole_moment_D": 0.0, "highest_filled_level_eV": -7.86, "orbital_gap_eV": 5.98, "zero_point_energy_kJ_per_mol": 3.8, "entropy_at_298_K_J_per_mol_K": 309, "strongest_harmonic_infrared_bands_[cm⁻¹,km/mol]": [[344, 49]], "atoms_Å": "Zn 0.000 0.000 0.000; I 2.240 -0.206 0.824; I -2.240 0.205 -0.824"}}, {"species": "H2S", "name": "hydrogen sulfide", "formula": "H2S", "smiles": "S", "spin": "singlet"}, {"species": "ZnI(SH)", "name": "iodo(sulfanyl)zinc", "formula": "HISZn", "spin": "singlet", "starts_relaxed": {"by the learned potential": 24, "by DFT, until clearly higher": 3}, "in_PBE0-D3(BJ)": {"bonds_to_the_centre": [{"ligand": "I", "count": 1, "distances_Å": {"Zn–I": 2.398}, "bond_order": 0.57, "relaxed_force_constant_N_per_m": 183, "ligand's_intrinsic_charge_e": -0.6}, {"ligand": "SH", "count": 1, "distances_Å": {"Zn–S": 2.145}, "bond_order": 0.59, "relaxed_force_constant_N_per_m": 220, "ligand's_intrinsic_charge_e": -0.59}], "angles_degrees": {"I–Zn–S": [179]}, "centre's_charge_e": {"intrinsic": 1.18, "Bader": 0.83}, "dipole_moment_D": 0.71, "highest_filled_level_eV": -7.57, "orbital_gap_eV": 6.09, "zero_point_energy_kJ_per_mol": 25.0, "entropy_at_298_K_J_per_mol_K": 322, "strongest_harmonic_infrared_bands_[cm⁻¹,km/mol]": [[224, 4], [436, 47], [654, 2], [2696, 3]], "atoms_Å": "Zn 0.000 0.000 0.000; I 0.978 -2.059 -0.745; S -0.890 1.847 0.633; H -0.385 1.735 1.875"}}, {"species": "HI", "name": "hydrogen iodide", "formula": "HI", "smiles": "I", "spin": "singlet"}], "run_times": ["search over shapes, conformers and spins, with the learned potential OrbMol-v2, 4 runs (2 to 4 atoms): 8 to 17 s each on 4 vCPUs (AMD EPYC, Intel Xeon).", "PBE0-D3(BJ) relaxations and vibrations, in the DFT code, 4 runs (2 to 4 atoms): 8 to 304 s each on 4 vCPUs (AMD EPYC).", "single points in four functionals, with PBE0's charges and bond orders, in the DFT code, 5 runs (2 to 6 atoms): 8 to 128 s each on 4 vCPUs (AMD EPYC).", "PBE0 single points without and with spin–orbit coupling, in the DFT code, 5 runs (2 to 6 atoms): 3 to 19 s each on 4 vCPUs (AMD EPYC).", "CCSD(T) in a triple-zeta basis, and MP2 in a quadruple-zeta one, in the DFT code, 2 runs (3 to 4 atoms): 14 to 21 s each on 8 vCPUs (AMD EPYC).", "CCSD(T) in a triple-zeta basis, and MP2 in a quadruple-zeta one, in the DFT code, 2 runs (2 to 3 atoms): 3 to 7 s each on 4 vCPUs (AMD EPYC).", "search for the saddle point, with the learned potential OrbMol-v2 (6 atoms): 72 s on 4 vCPUs (AMD EPYC).", "PBE0-D3(BJ) saddle search and vibrations, in the DFT code (6 atoms): 857 s on 4 vCPUs (AMD EPYC).", "CCSD(T) in a triple-zeta basis, and MP2 in a quadruple-zeta one, in the DFT code (6 atoms): 55 s on 16 vCPUs (AMD EPYC)."]}